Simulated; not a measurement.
{"formula": "Ti2SnO6", "space_group": "P-31m", "property": "phonon spectrum", "method": {"name": "harmonic phonons by finite displacements in r²SCAN", "program": "Our DFT code for the forces and phonopy 4.13 for the interpolation, with our own scripts for the force constants and sums", "known_error": "In our tests of r²SCAN, 11 of 136 crystals with a measured structure had an imaginary mode, and in 7 crystals whose lowest mode was at 20i to 73i cm⁻¹, VASP's lay within 9 cm⁻¹ of it."}, "notes": ["The force constants are from frozen waves at 8 distinct wavevectors, on a superlattice that is at least 13 Å across.", "The LO–TO splitting is from Born charges and ε∞ found by perturbation theory in our DFT code with r²SCAN.", "The optical frequencies at Γ are without the shift of the longitudinal modes.", "The zone's boundary is listed only where a wave doubles the cell.", "The dispersion's lines are in the reciprocal axes of the conventional cell, and run from Γ up to the wave that doubles the primitive cell. A point with * is interpolated, which is least sure for the lowest branches, and can make a real mode imaginary. At ζ = 0 the longitudinal modes have their shift for that direction.", "A negative frequency is an imaginary one.", "The values leave out spin–orbit coupling.", "The remaining notes are on the crystal's structure and ground state.", "The gap in r²SCAN is typically 20 to 30% too narrow, by our tests."], "caution": "Some of these results are doubtful; see the notes after them.", "values": {"has_imaginary_modes": true, "most_imaginary_frequency_cm-1": -27, "most_imaginary_at": "Γ", "highest_frequency_cm-1": 773, "optical_frequencies_at_gamma_cm-1": [-27, 199, 217, 217, 256, 256, 298, 298, 382, 408, 421, 421, 428, 428, 447, 466, 466, 537, 557, 557, 583, 583, 644, 743], "highest_longitudinal_frequency_at_gamma_cm-1": 769, "frequencies_at_zone_boundary_cm-1": {"A": [48, 164, 164, 173, 173, 229, 229, 232, 232, 255, 255, 399, 415, 423, 423, 438, 458, 458, 462, 462, 503, 503, 625, 625, 629, 738, 770], "M": [92, 118, 148, 155, 187, 213, 267, 275, 278, 288, 343, 363, 367, 380, 432, 433, 447, 450, 472, 479, 535, 574, 582, 616, 693, 723, 754], "L": [92, 98, 155, 177, 190, 223, 253, 276, 292, 322, 330, 335, 378, 408, 413, 435, 440, 440, 458, 489, 526, 535, 569, 600, 708, 710, 722]}, "dispersion_cm-1": {"(ζ, 0, 0)": {"ζ = 0": [-27, 0, 0, 0, 199, 217, 255, 256, 298, 298, 382, 387, 408, 421, 428, 428, 447, 466, 466, 537, 553, 557, 557, 583, 644, 743, 766], "ζ = 1/4*": [65, 82, 105, 150, 197, 212, 218, 246, 295, 308, 355, 379, 390, 409, 435, 436, 448, 456, 466, 504, 540, 567, 575, 595, 667, 736, 763], "ζ = 1/2": [92, 118, 148, 155, 187, 213, 267, 275, 278, 288, 343, 363, 367, 380, 432, 433, 447, 450, 472, 479, 535, 574, 582, 616, 693, 723, 754]}, "(ζ, ζ, 0)": {"ζ = 0": [-27, 0, 0, 0, 199, 217, 255, 256, 298, 298, 382, 387, 408, 421, 428, 428, 447, 466, 466, 537, 553, 557, 557, 583, 644, 743, 766], "ζ = 1/3*": [71, 143, 143, 185, 185, 189, 274, 283, 283, 319, 319, 342, 367, 367, 415, 438, 452, 468, 468, 490, 490, 591, 591, 610, 708, 708, 756], "ζ = 1/2": [92, 118, 148, 155, 187, 213, 267, 275, 278, 288, 343, 363, 367, 380, 432, 433, 447, 450, 472, 479, 535, 574, 582, 616, 693, 723, 754]}, "(0, 0, ζ)": {"ζ = 0": [-27, 0, 0, 0, 217, 217, 256, 256, 269, 298, 298, 382, 408, 421, 421, 428, 428, 447, 466, 466, 557, 557, 583, 583, 644, 743, 769], "ζ = 1/4*": [43, 87, 87, 127, 221, 221, 232, 232, 268, 276, 276, 384, 420, 420, 422, 435, 438, 438, 471, 471, 528, 528, 609, 609, 638, 739, 773], "ζ = 1/2": [48, 164, 164, 173, 173, 229, 229, 232, 232, 255, 255, 399, 415, 423, 423, 438, 458, 458, 462, 462, 503, 503, 625, 625, 629, 738, 770]}}, "density_of_states": {"bin_width_cm-1": 40, "percent_of_modes": [0, 2, 6, 5, 4, 6, 7, 7, 5, 8, 9, 13, 4, 4, 7, 2, 1, 4, 5, 1], "percent_imaginary": "<0.1"}, "mean_frequency_cm-1": null, "zero_point_energy_meV_per_atom": null, "vibrational_entropy_J_per_K_mol_atoms": null, "isochoric_heat_capacity_J_per_K_mol_atoms": null}, "structure": {"cell": {"a": 5.012, "c": 4.449}, "sites": [["Ti", "2c", "1/3", "2/3", 0], ["Sn", "1b", 0, 0, 0.5], ["O", "6k", 0.3435, 0, 0.2356]], "relaxed_in": "r²SCAN", "starting_structure": "a calculated one from the Alexandria database"}, "ground_state": {"method": "r²SCAN", "program": "our DFT code", "energy_above_hull_meV_per_atom": 45, "magnetic_order": "none"}, "notes_on_the_results": {"notes": ["There are imaginary modes at 1 of the 8 wavevectors that were calculated. The lowest calculated mode is 27i cm⁻¹ at Γ. It has 100% of its kinetic energy on Ti, and moves the atoms mostly along c. Ti moves furthest. So the crystal would distort at 0 K, unless zero-point motion prevents it. Heat can make such a structure stable, which harmonic phonons can't show.", "The sums over the modes don't count as values, since they need every mode to be real. With every imaginary mode taken as a real one of the same size, the sums over the zone give a mean frequency of 392 cm⁻¹, a zero-point energy of 72.9 meV per atom, and at 298 K an entropy of 16.5 and a heat capacity of 18.3 J/(K·mol of atoms)."]}, "run_times": {"this_property": ["Our DFT code, r²SCAN single point (9 atoms, 384 k-points): 15 s on 4 vCPUs (Intel Xeon).", "Our DFT code, r²SCAN single point, 53 runs: from 7 s (9 atoms, 384 k-points) to 2.0 min (54 atoms, 64 k-points) on 16 vCPUs, summing to 38 min.", "Our DFT code, r²SCAN DFPT permittivity and Born charges with their ground state (9 atoms, 150 k-points, further k-points of its own for the field's response): 13 s on 4 vCPUs (Intel Xeon 6975P-C).", "phonopy, phonon spectrum and thermal properties from given force constants (9 atoms): 3 s on 4 vCPUs (AMD EPYC).", "phonopy, phonon density of states from given force constants (9 atoms): 3 s on 4 vCPUs (AMD EPYC).", "phonopy, phonon dispersion from given force constants (9 atoms): 2 s on 4 vCPUs (AMD EPYC).", "Together these used 10 vCPU-hours."]}}